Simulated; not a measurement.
{"title": "Selective deposition: binding and first reactions of RuO₄ [ruthenium tetroxide] on chlorinated monoclinic HfO₂(-111), with 2.3 terminal Cl and 6.9 bridging Cl per nm²", "notation": "A star marks what is bound to the surface.", "series": [{"series": "Selective deposition: RuO₄ [ruthenium tetroxide] on each surface", "what_changes": "the surface"}, {"series": "Selective deposition: each precursor on chlorinated monoclinic HfO₂(-111), with 2.3 terminal Cl and 6.9 bridging Cl per nm²", "what_changes": "the precursor"}], "method": {"slab": "The slab was cut from the bulk crystal, with 3 trilayers, of which the lowest is held. Some of the top layer's O were each exchanged for two Cl, at places that were sought with the learned potential PET-MAD and ranked in r²SCAN+rVV10. Its back has the same ending, which is held too. For this record DFT relaxed all but the 42 held atoms of the slab's 120 (Hf₃₆O₆₀Cl₂₄), in a periodic cell of 11.87 by 12.09 Å at 114° (1.31 nm²) that is 27.5 Å high.", "dft": "Plane-wave PAW DFT, with a cutoff of 540 eV (around which the plane waves fade out), the Γ point alone, Gaussian smearing of 0.01 eV and a dipole correction. Each gas is one molecule in a box, at the same cutoff. Structures were converged on r²SCAN+rVV10's own forces, to 0.03 eV/Å unless a doubt says otherwise, by our optimiser, in which a learned potential only chooses the next point. Each energy is then a single point with a search for lower electronic states, magnetic ones included. The values in HSE06-D3(BJ), optB88-vdW, rev-vdW-DF2 and ωB97M-V are such single points on r²SCAN+rVV10's structures, and not those methods' own minima or saddles.", "search_for_poses": "Poses of the whole molecule were proposed by the learned potential PET-MAD-S 1.6.0 and another learned potential, from 208 starts and by brief heating. DFT relaxed 6 of the lowest. The bound state is the lowest that stayed whole, of those and of the reactions' own starts, and a lower one may exist.", "search_for_reactions": "The sorts of reaction were chosen by rule, from the molecule's groups and the face's sites. Each was searched with the potential PET-MAD (PET-MAD-S 1.6, learned from r²SCAN without spin), with D3(BJ) added, from many docked starts at a few sites of each kind and from the lowest poses, by climbing from half-made bonds and by driving them. A second search with a learned potential proposed further paths. DFT followed the likeliest paths of the likeliest sorts, going by their tops and by how firmly their products are held. A product is its own path's, and a lower one may lie at another site. A saddle has a negative curvature in DFT, and was followed down on both sides. No barrier was searched for between the gas, the bound state and a path's own start. A lower path, or another reaction altogether, may exist.", "warnings": "The optimiser's points go through the program's interface for dynamics, which can warn of a trajectory's energy whenever the search jumps to an unrelated structure. A real change of electronic state at a given structure shows against its single point, and is then listed as a doubt.", "states": "All of these are r²SCAN+rVV10's, unless a key names another method. An atom's number is its place in the cell, and a bonded neighbour is any atom within about 1.3 times the sum of the covalent radii, which at a saddle can be a mere contact. Energies count from the surface before the step, with any arriving gas far away. An imaginary wavenumber is from DFT's curvature along a direction that the optimiser's model gave, so its size is a lower limit. Atoms' moments are Hirshfeld's. A slab's gap and edges are those of the whole thin slab at its k-points, surface states and underside included, so they aren't the material's own. Where a molecule has no bound empty level, its LUMO is a state of its box. The dipole is the whole cell's, and is positive where its positive end is on top. Lists of vibrations hold the other atoms still, and so can give a smaller imaginary one. Positions are those of the molecule and the atoms that hold it, with the vacuum along +z."}, "known_errors": ["This method's transition states missed our check against measurements: r²SCAN+rVV10 put 18 of 19, mostly of small molecules on silicon and metals, lower against the gas than experiments do, and was off by 0.38 eV on average (76% of their mean size, or 3.7 decades in a rate at 250 °C), and rev-vdW-DF2 by 0.30 eV (59%). A second check judged r²SCAN+rVV10's mean errors by pass marks that we fixed beforehand. Its measurements are mostly of small molecules, and its desorptions mostly of weakly bound ones, near 200 K. The 55 free-energy barriers to desorption from metals were 22% off, mostly too high, which passes, but is no better than guessing one value for all (rev-vdW-DF2 was 30% off, mostly too low, and misses). Without Au and Ag r²SCAN+rVV10's error is 32%, which would miss. The 31 on bare oxides and graphite were 18% off, which passes (rev-vdW-DF2 was 29% off, and misses). The 20 prefactors of desorption were 1.5 decades off, mostly too high, which only just passes, but is no better than guessing one value for all. The 16 free-energy barriers to a first reaction on metals were 26% off, mostly too low, which misses (rev-vdW-DF2 was 26% off, mostly too low, and misses). The 14 free-energy barriers to a layer's decomposition on metals were 51% off, mostly too high, which misses, and is no better than guessing one value for all (rev-vdW-DF2 was 50% off, and misses). The worst was four times too high, in a perfect layer that left its fragments no free site, and 3 more layers gave no value. The 10 chances that a precursor reacts at a collision were 4.2 decades off, too high in 8, which misses, and is no better than guessing one value for all (rev-vdW-DF2 was 4.0 decades off, too high in 8, and misses). About half of those references are our estimates from the dose that saturates a face, whereas the calculation is for its best site. The 12 chances that H₂ or CH₄ reacts at a collision with a metal were 1.6 decades off, too high in 12, which passes (rev-vdW-DF2 was 1.0 decades off, too high in 10, and passes). The 43 full layers' densities were 27% off, which misses. On metals the outcome was right for 42 of 43 molecules that react on heating, and 18 of 27 that leave whole, which misses. Another 5 of its slowest cases hadn't ended. No rate was checked for a precursor of Mo, Ru or Hf, on a native oxide, or for any precursor on a layer.", "In r²SCAN+rVV10, 39 bound states moved by 0.02 eV on average (1% of the binding), and by 0.2 eV at most. The tops of 34 fastest reactions moved by 0.11 eV (11% of the barrier): four were lower by 0.1 to 0.5 eV, and three were higher, the worst by 0.8 and 1.2 eV. Once a slower reaction's top fell by 0.5 eV, which made it the fastest. Both searches share their potentials and their rules for sites, so they can miss the same path.", "Outside the rates, energies are electronic ones, extrapolated to no smearing, with no zero-point, thermal or entropy terms and no spin–orbit coupling. They hold for this slab and coverage, and the slab's size wasn't varied for this case.", "The face is one ideal slab, without steps, defects or impurities other than any that its description names, and it carries one such molecule in each cell.", "These are calculated steps on ideal slabs, and no forecast of whether or where a film grows, even where the methods agree. A rule that we built on such steps called 22 of 50 published cases of selective deposition rightly (44%), where always saying “no selectivity” gets 25."], "doubts": ["Its Cl are crowded, as close as about 3 Å, so taking one off also releases strain."], "binding": {"value": {"quantity": "adsorption energy, which is negative where it binds. With its sign turned it's the barrier to desorption, if none lies in the way of adsorption", "eV": {"r²SCAN+rVV10": -0.37, "HSE06-D3(BJ)": -0.47, "optB88-vdW": -0.39, "rev-vdW-DF2": -0.28, "ωB97M-V": -0.39}, "agreement": "The slab's 5 methods with dispersion agree on the sign, and span 0.19 eV, or 51% of r²SCAN+rVV10's value."}, "relaxed_poses_above_the_lowest_in_r²SCAN+rVV10_eV": "0.00, 0.00, 0.00, 0.00, 0.01, 0.01. These are the relaxations' own energies, before any search for a lower magnetic state.", "held_by": "no bond or hydrogen bond, going by distances", "shortest_distances_Å": {"its Ru to the face's Cl": 3.58}, "states": {"the surface alone": {"bonded_neighbours_Å": {"Cl111": "Hf96 2.50, Hf106 2.68, Hf100 2.73", "Cl118": "Hf100 2.42"}, "bader_charges_e": {"Cl111": -0.67, "Cl118": -0.67}, "gap_eV": {"r²SCAN+rVV10": 3.65, "HSE06-D3(BJ)": 4.64}, "band_edges_from_the_vacuum_eV": {"r²SCAN+rVV10": {"highest_filled": -7.85, "lowest_empty": -4.2}, "HSE06-D3(BJ)": {"highest_filled": -8.45, "lowest_empty": -3.81}}, "dipole_e_Å": -0.02}, "the free molecule": {"bonded_neighbours_Å": {"Ru121": "O125 1.68, O122 1.68, O124 1.68, O123 1.68", "O123": "Ru121 1.68"}, "bader_charges_e": {"Ru121": 2.42, "O123": -0.61}, "homo_lumo_gap_eV": {"r²SCAN+rVV10": 3.5, "HSE06-D3(BJ)": 4.49}}, "the bound molecule": {"bonded_neighbours_Å": {"Cl111": "Hf96 2.49, Hf106 2.67, Hf100 2.72", "Cl118": "Hf100 2.44", "Ru121": "O124 1.68, O122 1.68, O125 1.68, O123 1.69", "O123": "Ru121 1.69"}, "bader_charges_e": {"Cl111": -0.67, "Cl118": -0.68, "Ru121": 2.43, "O123": -0.64, "sum over the atoms from the gas": -0.02}, "gap_eV": {"r²SCAN+rVV10": 2.02, "HSE06-D3(BJ)": 2.81}, "dipole_e_Å": 0.0}}, "vibrations": {"method": "r²SCAN+rVV10, harmonic, with imaginary wavenumbers written as negative", "moving_atoms": "O4Ru", "zero_point_energy_less_the_reactants_eV": 0.01, "wavenumbers_per_cm": [986, 985, 974, 960, 364, 364, 353, 336, 333, 77, 55, 42, 39, 20, 18]}, "positions_Å": "Hf96 7.74 2.02 14.56; Hf100 4.50 3.37 14.98; Hf106 4.25 -0.24 15.15; Cl111 5.99 1.47 16.24; Cl118 3.77 3.66 17.29; Ru121 5.21 1.72 19.93; O122 5.90 0.88 21.21; O123 4.57 0.61 18.83; O124 3.99 2.71 20.53; O125 6.39 2.65 19.18"}, "reactions": [{"sort": "insertion of its Ru=O into the face's bond to Cl", "equation": "Cl* + RuO₄ → RuO₄Cl*, bound by one of its O in the place of that Cl", "reacting_bonds": {"where_the_path's_search_began": "at a Cl atom bonded to one Hf", "bonds_to_form": ["Ru121–Cl118", "O125–Hf100"], "bonds_to_break": ["Cl118–Hf100"]}, "outcome": "One saddle was found on the path.", "values": [{"quantity": "barrier, from the bound molecule to the highest saddle", "eV": {"r²SCAN+rVV10": 1.14, "HSE06-D3(BJ)": 1.29, "optB88-vdW": 1.11, "rev-vdW-DF2": 1.13, "ωB97M-V": 1.41}, "agreement": "The slab's 5 methods with dispersion span 0.30 eV, or 26% of r²SCAN+rVV10's value."}, {"quantity": "energy of the highest saddle, from the reactants apart", "eV": {"r²SCAN+rVV10": 0.76, "HSE06-D3(BJ)": 0.82, "optB88-vdW": 0.72, "rev-vdW-DF2": 0.85, "ωB97M-V": 1.03}, "agreement": "The slab's 5 methods with dispersion agree on the sign, and span 0.31 eV, or 41% of r²SCAN+rVV10's value."}, {"quantity": "reaction energy with all the products on the surface, from the reactants apart", "eV": {"r²SCAN+rVV10": 0.6, "HSE06-D3(BJ)": 0.65, "optB88-vdW": 0.5, "rev-vdW-DF2": 0.65, "ωB97M-V": 0.83}, "agreement": "The slab's 5 methods with dispersion agree on the sign, and span 0.33 eV, or 55% of r²SCAN+rVV10's value."}], "notes": ["In ωB97M-V the atoms' moments differ much from r²SCAN+rVV10's in the path's end."], "states": [{"state": "the path's start", "is": "a minimum", "energy_eV": -0.37, "lengths_Å": {"Ru121–Cl118": 3.58, "O125–Hf100": 4.64, "Cl118–Hf100": 2.44}, "bonded_neighbours_Å": {"Hf100": "O97 1.98, O103 2.03, O91 2.06, O76 2.16, O86 2.31, Cl118 2.44, Cl111 2.72", "Cl118": "Hf100 2.44", "Ru121": "O124 1.68, O122 1.68, O125 1.68, O123 1.69", "O125": "Ru121 1.68"}, "bader_charges_e": {"Hf100": 2.66, "Cl118": -0.68, "Ru121": 2.42, "O125": -0.61, "sum over the atoms from the gas": -0.02}, "gap_eV": {"r²SCAN+rVV10": 2.01, "HSE06-D3(BJ)": 2.81}, "dipole_e_Å": 0.0}, {"state": "the saddle", "is": "a saddle", "energy_eV": 0.76, "lengths_Å": {"Ru121–Cl118": 2.45, "O125–Hf100": 2.09, "Cl118–Hf100": 3.06}, "angles_deg": {"Hf100–Cl118–Ru121": 84, "Cl118–Hf100–O125": 57}, "imaginary_wavenumber_per_cm": 48, "bonded_neighbours_Å": {"Hf100": "O97 1.97, O103 2.03, O91 2.06, O125 2.09, O76 2.22, O86 2.34, Cl111 2.82, Cl118 3.06", "Cl118": "Ru121 2.45, Hf100 3.06", "Ru121": "O123 1.68, O122 1.69, O124 1.70, O125 1.83, Cl118 2.45", "O125": "Ru121 1.83, Hf100 2.09"}, "bader_charges_e": {"Hf100": 2.71, "Cl118": -0.49, "Ru121": 2.36, "O125": -0.96, "sum over the atoms from the gas": -0.3}, "gap_eV": {"r²SCAN+rVV10": 1.71, "HSE06-D3(BJ)": 2.47}, "dipole_e_Å": -0.08}, {"state": "the path's end", "is": "a minimum", "energy_eV": 0.6, "lengths_Å": {"Ru121–Cl118": 2.35, "O125–Hf100": 1.99, "Cl118–Hf100": 4.13}, "bonded_neighbours_Å": {"Hf100": "O97 1.98, O125 1.99, O103 2.04, O91 2.07, O76 2.21, O86 2.33, Cl111 2.74", "Cl118": "Ru121 2.35", "Ru121": "O122 1.68, O123 1.68, O124 1.70, O125 1.90, Cl118 2.35", "O125": "Ru121 1.90, Hf100 1.99"}, "bader_charges_e": {"Hf100": 2.7, "Cl118": -0.37, "Ru121": 2.35, "O125": -1.04, "sum over the atoms from the gas": -0.36}, "gap_eV": {"r²SCAN+rVV10": 1.59, "HSE06-D3(BJ)": 2.46}, "dipole_e_Å": -0.11}], "vibrations_at_its_top": {"method": "r²SCAN+rVV10, harmonic, with imaginary wavenumbers written as negative", "moving_atoms": "ClO4Ru", "zero_point_energy_less_the_reactants_eV": 0.03, "wavenumbers_per_cm": [960, 937, 925, 758, 474, 423, 375, 358, 337, 301, 259, 182, 136, 99, 59, 50, 37, -41]}, "positions_Å": {"the saddle": "Hf100 4.52 3.37 15.06; Cl118 2.73 3.52 17.54; Ru121 4.86 3.67 18.75; O122 6.11 4.72 19.17; O123 5.31 2.08 19.09; O124 3.73 4.06 19.94; O125 5.27 3.74 16.97", "the path's end": "O76 4.49 2.81 12.90; O86 2.37 3.67 14.17; O91 6.47 3.73 14.51; O97 4.10 5.30 14.82; Hf100 4.51 3.37 15.04; O103 3.43 1.65 15.24; Cl111 6.00 1.42 16.25; Cl118 2.74 2.44 18.65; Ru121 4.66 3.78 18.86; O122 4.62 5.46 18.94; O123 6.22 3.19 18.69; O124 4.33 3.39 20.48; O125 4.36 3.75 16.99"}}], "rates": {"about": "Rates are by transition-state theory, from each named method's energies on r²SCAN+rVV10's structures, with a value for each temperature. The spread is the range of the methods' logarithms. rev-vdW-DF2 and optB88-vdW are close kin, so their agreement shows little. Gases are ideal, with their translation, rigid rotation, symmetry number and spin. Calculated vibrations are r²SCAN+rVV10's harmonic ones, of the whole molecule and of the surface's light atoms that it engages. A small imaginary one counts as real, and any under 50 cm⁻¹ is raised to that. Every site is taken to cover 0.2 nm², to match the calculated one, to ignore its neighbours and to trap each molecule that strikes it while it's empty. Desorption follows from that by detailed balance. “At once” marks a constant over kT/h, about 10¹³ s⁻¹, where this theory fails and no spread is given. A reaction's rate is how fast an unreacted site is converted for good, if that were its only reaction. A product can fall back until its by-product leaves, or until a further step uses it up, which is assumed to take a second. Only the time that a site spends unreacted is counted, so a rate can exceed that step's. The rate includes the wait for a molecule, so it can't exceed the collisions, and methods that all reach that limit may still differ on the barrier. Tunnelling, other conformers and a weakly bound molecule's free gliding are left out, so the spread isn't the whole error. These are single steps on an ideal face, and not rates of growth.", "celsius": [150, 250, 350, 450], "gas_pressure_Pa": 10, "log10_collisions_with_a_site_per_second": [4.3, 4.3, 4.2, 4.2], "the_whole_molecule": {"vibrations": "calculated", "entropy_of_adsorption_J_per_mol_K_at_250_C_and_1_bar": -134, "desorption": {"log10_prefactor_per_second_at_250_C": 15.0, "arrhenius_activation_energy_eV_at_250_C": {"r²SCAN+rVV10": 0.26, "optB88-vdW": 0.28, "HSE06-D3(BJ)": 0.35, "ωB97M-V": 0.27}, "log10_rate_constant_per_second": {"r²SCAN+rVV10": [11.9, 12.5, 12.9, 13.2], "rev-vdW-DF2": ["at once", "at once", "at once", "at once"], "optB88-vdW": [11.6, 12.3, 12.7, 13.0], "HSE06-D3(BJ)": [10.8, 11.6, 12.2, 12.5], "ωB97M-V": [11.8, 12.4, 12.8, 13.1]}}, "log10_share_of_sites_taken_if_it_did_not_react": {"r²SCAN+rVV10": [-7.6, -8.3, -8.7, -9.0], "rev-vdW-DF2": [-8.7, -9.2, -9.4, -9.6], "optB88-vdW": [-7.3, -8.1, -8.5, -8.8], "HSE06-D3(BJ)": [-6.5, -7.4, -7.9, -8.3], "ωB97M-V": [-7.5, -8.2, -8.6, -8.9], "spread": [2.2, 1.8, 1.5, 1.3]}}, "reactions": [{"equation": "Cl* + RuO₄ → RuO₄Cl*, bound by one of its O in the place of that Cl", "note": "By r²SCAN+rVV10 at 150 °C its product mostly falls back, so its rate rests on the assumed further step, and would be higher if that is quicker.", "vibrations": "calculated", "over_its_transition_state_from_the_bound_molecule": {"log10_prefactor_per_second_at_250_C": 11.0, "arrhenius_activation_energy_eV_at_250_C": {"r²SCAN+rVV10": 1.13, "rev-vdW-DF2": 1.13, "optB88-vdW": 1.11, "HSE06-D3(BJ)": 1.28, "ωB97M-V": 1.41}, "log10_rate_constant_per_second": {"r²SCAN+rVV10": [-2.5, 0.1, 1.8, 3.1], "rev-vdW-DF2": [-2.5, 0.1, 1.8, 3.1], "optB88-vdW": [-2.2, 0.3, 2.0, 3.3], "HSE06-D3(BJ)": [-4.3, -1.4, 0.6, 2.0], "ωB97M-V": [-5.8, -2.6, -0.4, 1.2], "spread": [3.6, 2.9, 2.4, 2.1]}}, "log10_reverse_rate_constant_per_second": {"r²SCAN+rVV10": [10.0, 10.4, 10.7, 10.9], "rev-vdW-DF2": [9.6, 10.1, 10.4, 10.6], "optB88-vdW": [9.4, 9.9, 10.3, 10.5], "HSE06-D3(BJ)": [9.9, 10.3, 10.6, 10.8], "ωB97M-V": [9.7, 10.1, 10.4, 10.7], "spread": [0.6, 0.5, 0.4, 0.4]}, "log10_rate_of_first_reaching_its_product_per_site_per_second": {"r²SCAN+rVV10": [-10.1, -8.2, -6.9, -5.9], "rev-vdW-DF2": [-11.2, -9.1, -7.6, -6.5], "optB88-vdW": [-9.6, -7.7, -6.5, -5.6], "HSE06-D3(BJ)": [-10.8, -8.7, -7.3, -6.3], "ωB97M-V": [-13.3, -10.8, -9.0, -7.7], "spread": [3.7, 3.1, 2.5, 2.1]}, "log10_rate_per_site_per_second": {"r²SCAN+rVV10": [-20.1, -18.6, -17.6, -16.8], "rev-vdW-DF2": [-20.8, -19.2, -18.0, -17.2], "optB88-vdW": [-19.0, -17.7, -16.8, -16.1], "HSE06-D3(BJ)": [-20.7, -19.1, -18.0, -17.1], "ωB97M-V": [-22.9, -20.9, -19.5, -18.4], "spread": [3.9, 3.2, 2.7, 2.3]}}]}, "run_times": ["placing of the adsorbate's starts, by geometry alone: 2 s on 4 vCPUs (AMD EPYC).", "relaxations with a learned potential, and not DFT, 2 runs (125 atoms): 3 to 24 s each on one shared H100.", "anneals by molecular dynamics, and relaxations with a learned potential, and not DFT, 2 runs (125 atoms): 35 to 52 s each on one shared H100.", "search for poses with the learned potential PET-MAD-S 1.6.0 and D3 (125 atoms): 1,461 s on 16 vCPUs (AMD EPYC).", "r²SCAN+rVV10 relaxation, with the learned potential PET-MAD choosing the steps, 9 runs (120 to 125 atoms): 54 to 384 s each on 16 vCPUs (AMD EPYC, Intel Xeon).", "r²SCAN+rVV10 single point, with a search for lower electronic states, 7 runs (120 to 125 atoms): 162 to 733 s each on 16 vCPUs (AMD EPYC, Intel Xeon).", "r²SCAN+rVV10 relaxation of a molecule in the DFT code, with the learned potential PET-MAD choosing the steps (5 atoms): 27 s on 8 vCPUs (AMD EPYC).", "r²SCAN+rVV10 single point of a molecule in the DFT code, with a search for lower electronic states (5 atoms): 35 s on 8 vCPUs (AMD EPYC).", "search for the step's paths with the learned potential PET-MAD and D3(BJ) (125 atoms): 5,773 s on 16 vCPUs (AMD EPYC).", "first guesses at the step's saddles with the learned potential PET-MAD and D3(BJ) (125 atoms): 294 s on 16 vCPUs (Intel Xeon).", "searches for saddles and their ends with a learned potential, and not DFT, 3 runs (125 atoms): 6 to 198 s each on one shared H100.", "turning groups about their bonds, with no energies: 2 s on 4 vCPUs (Intel Xeon).", "checks of the proposed structures with the learned potential PET-MAD and D3(BJ) (125 atoms): 122 s on 8 vCPUs (Intel Xeon).", "r²SCAN+rVV10 search for saddles and their ends in the DFT code, with the learned potential PET-MAD choosing the steps (125 atoms): 794 s on 32 vCPUs (AMD EPYC).", "rev-vdW-DF2 single point of a molecule in the DFT code, with a search for lower electronic states (5 atoms): 14 s on 8 vCPUs (AMD EPYC).", "optB88-vdW single point of a molecule in the DFT code, with a search for lower electronic states (5 atoms): 13 s on 8 vCPUs (AMD EPYC).", "HSE06-D3(BJ) single point of a molecule in the DFT code, with a search for lower electronic states (5 atoms): 16 s on 8 vCPUs (AMD EPYC).", "ωB97M-V single point of a molecule in the DFT code, with a search for lower electronic states (5 atoms): 36 s on 8 vCPUs (AMD EPYC).", "rev-vdW-DF2 single point, with a search for lower electronic states, 2 runs (120 to 125 atoms): 136 to 159 s each on 16 vCPUs (Intel Xeon).", "optB88-vdW single point, with a search for lower electronic states, 2 runs (120 to 125 atoms): 54 to 190 s each on 16 vCPUs (AMD EPYC, Intel Xeon).", "HSE06-D3(BJ) single point, with a search for lower electronic states, 2 runs (120 to 125 atoms): 1,168 to 1,871 s each on 16 vCPUs (Intel Xeon).", "ωB97M-V single point, with a search for lower electronic states, 2 runs (120 to 125 atoms): 5,222 to 6,075 s each on 16 vCPUs (Intel Xeon).", "rev-vdW-DF2 single points on 3 structures in the DFT code, with a search for lower electronic states (125 atoms): 374 s on 16 vCPUs (AMD EPYC).", "optB88-vdW single points on 3 structures in the DFT code, with a search for lower electronic states (125 atoms): 351 s on 16 vCPUs (AMD EPYC).", "HSE06-D3(BJ) single points on 3 structures in the DFT code, with a search for lower electronic states (125 atoms): 3,107 s on 16 vCPUs (AMD EPYC).", "ωB97M-V single points on 3 structures in the DFT code, with a search for lower electronic states (125 atoms): 30,401 s on 16 vCPUs (Intel Xeon).", "r²SCAN+rVV10 force constants by finite differences in the DFT code, 4 runs (120 to 125 atoms): 186 to 2,031 s each on 16 vCPUs (Intel Xeon).", "r²SCAN+rVV10 force constants by finite differences in the DFT code (5 atoms): 96 s on 8 vCPUs (AMD EPYC)."]}